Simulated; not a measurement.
{"material": "amorphous C₉₃H₇ at 2.408 g/cm³", "nominal_atomic_percent": {"C": 93.0, "H": 7.0}, "how_its_cells_were_made": "Learned potentials (NEPs) cooled 6 melts of about 106 atoms (starting temperature 4000 K) at 140 to 560 K/ps, at the stated density. Of several coolings of each, the amorphous one of lowest energy was annealed by the learned potential PET-MAD. The amorphous ones were 5 from NEP89. VASP, in r²SCAN+rVV10 without spin, then relaxed each glass's atoms at 0 K. Springs hindered gas molecules from forming while it was hot. The density is an input. So fast a quench leaves far more dangling bonds than a real film has, and the composition may really crystallise or unmix.", "remarks": ["Some of these results are doubtful; see the notes after them."], "cells": 5, "density": {"method": "It's an input.", "g_per_cm3": 2.41}, "pressure": {"method": "The static pressure at that density, in r²SCAN+rVV10 by our DFT code.", "known_error": "It was within 1.5 GPa of VASP's in 19 films. It depends on the quench, and isn't a prediction of a deposited film's stress.", "gpa": 4.3}, "thermal_conductivity": {"method": "Calculated by the harmonic theory of Allen and Feldman, in r²SCAN+rVV10 without spin, by our plane-wave PAW DFT code. That relaxed each cell's atoms again at its volume, to 0.003 eV/Å, and found its force constants by perturbation theory, at 500 eV and the k-point (¼, ¼, ¼). They were interpolated to 4×4×4 wavevectors. The long-ranged forces of the Born charges are left out in every cell, where the filled and empty levels at that k-point, which may be a defect's, lie within 0.5 eV, and the levels there are smeared by 0.05 eV. A mode's diffusivity sums its couplings to the others by the heat flux, and we gave that sum's delta function a Gaussian's standard deviation of 2.6 to 2.8 meV, which is four spacings of the lower half of the modes. The modes have Bose–Einstein statistics, and the structure is frozen at every temperature. Anharmonicity, the long free paths of sound waves, any electrons' heat and a film's interfaces are left out.", "known_error": "It failed its check, and can read far too low. For 17 films of silicon nitride, silicon and carbon at room temperature, it gave a median 0.7 of the measured value, and 0.4 to 1.0 for eight in ten. It told them apart no better than one constant does. Hydrogenated silicon came out at a third of the measured value, and a bulk diamond-like carbon at under a tenth. Three carbon films read 0.8 to 1.5 at room temperature, and 0.4 to 0.9 at 100 K.", "numerical_tests": "In tests on ten networks' cells, more k-points moved the value at 300 K by 1% or less, and the Born charges' forces by up to 3%. Twice the atoms raised silicon's by 11%. VASP's force constants, with our own sum, agreed within about 1% in one cell.", "cautions": ["Some of these results are doubtful; see the notes after them."], "at_300_k_w_per_m_k": 1.83, "its_standard_error_over_the_cells": 0.04, "by_cell_at_300_k_w_per_m_k": {"1": 1.91, "2": 1.79, "3": 1.74, "4": 1.77, "5": 1.92}, "thermal_diffusivity_at_300_k_mm2_per_s": 0.996, "by_temperature_w_per_m_k": {"100 K": 0.441, "150 K": 0.814, "200 K": 1.19, "250 K": 1.53, "300 K": 1.83, "400 K": 2.28, "500 K": 2.59, "600 K": 2.8}, "notes_on_the_results": {"cautions": ["In every cell, halving or doubling the Gaussian changes the value at 100 K by 19 to 24%."]}}, "minimum_thermal_conductivity": {"method": "Cahill and Pohl's formula, for comparison, with the speeds of sound from Voigt's averages of VASP's r²SCAN+rVV10 elastic constants. For those a learned potential proposed how the ions follow a strain.", "known_error": "For 17 films, the value at 300 K was a median 0.75 of the measured one, and 0.55 to 1.5 for eight in ten. It told them apart no better than one constant does.", "longitudinal_and_transverse_speeds_km_per_s": [12.6, 7.24], "at_300_k_w_per_m_k": 1.9, "at_high_temperature_w_per_m_k": 3.9}, "thermodynamics": {"method": "Our harmonic sums over the same r²SCAN+rVV10 modes of our DFT code, at constant volume.", "known_error": "They weren't checked against measurements. They leave out anharmonicity, expansion, the glass transition and the configurational entropy.", "heat_capacity_j_per_g_k": {"100 K": 0.115, "150 K": 0.257, "200 K": 0.423, "250 K": 0.595, "300 K": 0.762, "400 K": 1.06, "500 K": 1.3, "600 K": 1.48}, "vibrational_entropy_at_300_k_j_per_k_and_mole_of_atoms": 5.08, "zero_point_energy_mev_per_atom": 176.0}, "vibrations": {"method": "Our sums over the same harmonic r²SCAN+rVV10 modes and Allen–Feldman diffusivities of our DFT code, with the cells pooled. A participation ratio is 1 where all atoms share a mode's energy equally.", "known_error": "They weren't checked against measurements. In four cells of various glasses, VASP's wavenumbers agreed within about 5 cm⁻¹ (root mean square). So small a cell describes the lowest band poorly, and overstates a localised mode's participation ratio.", "columns": ["per cent of the modes", "their mean diffusivity in mm²/s", "per cent of the conductivity at 300 K", "their mean participation ratio at Γ"], "by_wavenumber_per_cm": {"0 to 200": [2.7, 2.135, 16.3, 0.42], "200 to 400": [10.2, 1.219, 30.4, 0.44], "400 to 600": [14.4, 0.951, 25.4, 0.48], "600 to 800": [18.0, 0.793, 17.8, 0.5], "800 to 1000": [12.4, 0.72, 6.9, 0.39], "1000 to 1200": [11.8, 0.475, 2.5, 0.32], "1200 to 1400": [14.2, 0.201, 0.7, 0.27], "1400 to 1600": [10.9, 0.099, 0.1, 0.18], "1600 to 1800": [2.8, 0.028, 0.0, 0.07], "1800 to 2000": [0.1, 0.0, 0.0, 0.02], "2000 to 2200": [0.1, 0.0, 0.0, 0.02], "2800 to 3000": [0.1, 0.0, 0.0, 0.01], "3000 to 3200": [1.4, 0.0, 0.0, 0.01], "3200 to 3400": [0.9, 0.0, 0.0, 0.01], "3400 to 3600": [0.1, 0.0, 0.0, 0.01]}}, "notes_on_the_results": {"remarks": ["1 of the 6 melts ended with crystallites or stacked layers, and is left out."]}, "run_times": ["r²SCAN+rVV10 relaxation, perturbation theory and Allen–Feldman sums in our DFT code, 5 runs (102 to 108 atoms): 307 to 462 s each on 16 vCPUs (AMD EPYC, Intel Xeon)."]}